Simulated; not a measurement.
{"title": "A matched pair for the selective deposition of HfO₂: Hf(NEtMe)₄, with no inhibitor, on H-terminated SiGe and on SiO₂", "precursor": "Hf(NEtMe)₄ [tetrakis(ethylmethylamido)hafnium]", "series": ["Selective deposition: Hf(NEtMe)₄ [tetrakis(ethylmethylamido)hafnium], with no inhibitor, on two surfaces. The first is each member in turn, and the second is amorphous SiO₂ with 4.1 OH per nm²", "Selective deposition: each precursor, with no inhibitor, on two surfaces. The first is Si₀.₅Ge₀.₅(100)-(2×1), with one H on each dimer atom, and the second is amorphous SiO₂ with 4.1 OH per nm²"], "method": "Plane-wave PAW DFT, on periodic slabs. Learned potentials quenched any glass and proposed the poses and paths, and r²SCAN+rVV10 refined the lowest, so it gives the structures, bond lengths and charges. The other functionals' energies are single points on those structures, with hybrids only where the slab has a gap. A lower pose or path may exist, and only a few sorts of first reaction were searched.", "known_errors": "Such calculations failed our test of whether they predict a measured selectivity. A kinetic rule, which we fixed beforehand, turned their energies into a call of growth on one surface, on the other, or with no selectivity. It was right for 22 of 50 published cases (44%), where always saying “no selectivity” is right for 25. Of the 25 selective cases it got 6 and had 3 backwards, and it called 9 of the other 25 selective. Where all the functionals agreed it was right for 19 of 38. On 24 further cases it got 11, as does that same guess. This tests the slabs, the energies and that rule together, and says nothing of any one energy's accuracy. The simpler comparisons of rates that are given here weren't tested themselves, and neither they nor the methods' agreement should be read as a forecast of whether or where a film grows. Each surface is one small, ideal patch, which is taken to stay as it is. A rate is that of the most reactive site that was found, however scarce, so a face with few such sites can seem as reactive as one with many. Steps, grain boundaries, dirt, later reactions, the precursor's decomposition in the gas and the growth of nuclei are left out, so a ratio of first steps' rates isn't a film's selectivity. This method's transition states missed our check against measurements: r²SCAN+rVV10 put 18 of 19, mostly of small molecules on silicon and metals, lower against the gas than experiments do, and was off by 0.38 eV on average (76% of their mean size, or 3.7 decades in a rate at 250 °C), and rev-vdW-DF2 by 0.30 eV (59%). A second check judged r²SCAN+rVV10's mean errors by pass marks that we fixed beforehand. Its measurements are mostly of small molecules, and its desorptions mostly of weakly bound ones, near 200 K. The 55 free-energy barriers to desorption from metals were 22% off, mostly too high, which passes, but is no better than guessing one value for all (rev-vdW-DF2 was 30% off, mostly too low, and misses). Without Au and Ag r²SCAN+rVV10's error is 32%, which would miss. The 31 on bare oxides and graphite were 18% off, which passes (rev-vdW-DF2 was 29% off, and misses). The 20 prefactors of desorption were 1.5 decades off, mostly too high, which only just passes, but is no better than guessing one value for all. The 16 free-energy barriers to a first reaction on metals were 26% off, mostly too low, which misses (rev-vdW-DF2 was 26% off, mostly too low, and misses). The 14 free-energy barriers to a layer's decomposition on metals were 51% off, mostly too high, which misses, and is no better than guessing one value for all (rev-vdW-DF2 was 50% off, and misses). The worst was four times too high, in a perfect layer that left its fragments no free site, and 3 more layers gave no value. The 10 chances that a precursor reacts at a collision were 4.2 decades off, too high in 8, which misses, and is no better than guessing one value for all (rev-vdW-DF2 was 4.0 decades off, too high in 8, and misses). About half of those references are our estimates from the dose that saturates a face, whereas the calculation is for its best site. The 12 chances that H₂ or CH₄ reacts at a collision with a metal were 1.6 decades off, too high in 12, which passes (rev-vdW-DF2 was 1.0 decades off, too high in 10, and passes). The 43 full layers' densities were 27% off, which misses. On metals the outcome was right for 42 of 43 molecules that react on heating, and 18 of 27 that leave whole, which misses. Another 5 of its slowest cases hadn't ended. No rate was checked for a precursor of Mo, Ru or Hf, on a native oxide, or for any precursor on a layer. Our H-terminated SiGe(100) is taken to keep all its H, but a dimer's loss of H₂ costs only 1.7 eV on average in r²SCAN+rVV10. So a hot face has some bare dimers, whose reactions are left out, and can outweigh those that are given. The SiO₂ slab isn't in its lowest form. The values here count from the slab as it was prepared, unless they say otherwise.", "definitions": "Energies are electronic ones, in eV, with no zero-point term. A binding energy, a top and a reaction energy count from the surface and the molecule apart, and are negative where they lie lower. A reaction's top is its highest saddle, or what stands in for one, and its products may lie higher still. Its barrier is that top above the whole molecule's bound state, as it's given. No barrier was searched between that state and the gas or a path's start, so the desorption barrier is taken as the binding's size. A reaction's values are those of the site where its path was followed, and its product may lie lower at another. A table of the fastest reaction's rates takes each method's own fastest at each temperature. A star marks what is bound to the surface, and ·H a molecule or ligand that has taken up a hydrogen.", "rates": {"about": "Rates are by transition-state theory, from each named method's energies on r²SCAN+rVV10's structures, with a value for each temperature. The spread is the range of the methods' logarithms. rev-vdW-DF2 and optB88-vdW are close kin, so their agreement shows little. Gases are ideal, with their translation, rigid rotation, symmetry number and spin. Calculated vibrations are r²SCAN+rVV10's harmonic ones, of the whole molecule and of the surface's light atoms that it engages. A small imaginary one counts as real, and any under 50 cm⁻¹ is raised to that. Estimated vibrations come from a rule of ours, which turns a gas's rigid motions into soft vibrations and is fitted to calculated ones, so their prefactors are only typical ones. On 919 calculated states, most of them outside that fit, it misses the free energy's thermal part by 12% on average (about 13-fold in a rate at 280 °C), and by far more with bulky ligands, so it's shifted to match a like calculated state where there is one. Every site is taken to cover 0.2 nm², to match the calculated one, to ignore its neighbours and to trap each molecule that strikes it while it's empty. Desorption follows from that by detailed balance. “At once” marks a constant over kT/h, about 10¹³ s⁻¹, where this theory fails and no spread is given. A reaction's rate is how fast an unreacted site is converted for good, if that were its only reaction. A product can fall back until its by-product leaves, or until a further step uses it up, which is assumed to take a second. Only the time that a site spends unreacted is counted, so a rate can exceed that step's. A reaction with no barrier, whose product lies below the bound molecule, is taken straight from the gas, with no wait as that molecule, so its rate is an upper limit. The rate includes the wait for a molecule, so it can't exceed the collisions, and methods that all reach that limit may still differ on the barrier. Tunnelling, other conformers and a weakly bound molecule's free gliding are left out, so the spread isn't the whole error. These are single steps on an ideal face, and not rates of growth.", "celsius": [150, 250, 350], "pressures_Pa": {"precursor": 10}}, "surfaces": {"H-terminated SiGe": {"is": "Si₀.₅Ge₀.₅(100)-(2×1), with one H on each dimer atom", "note": "The alloy is one random arrangement, with each layer half Ge and every dimer Si–Ge, whereas Ge gathers at a real face.", "slab's_band_edges_from_the_vacuum_eV": {"r²SCAN+rVV10": {"highest_filled": -5.06, "lowest_empty": -3.38}, "HSE06-D3(BJ)": {"highest_filled": -5.27, "lowest_empty": -3.2}}}, "SiO₂": {"is": "amorphous SiO₂ with 4.1 OH per nm²", "note": "This is one patch of 1.5 nm² of one glass, whose sites differ from each other and from other patches'. It has strained small rings, and hollows about 5 Å deep.", "slab's_band_edges_from_the_vacuum_eV": {"r²SCAN+rVV10": {"highest_filled": -8.15, "lowest_empty": -1.93}, "HSE06-D3(BJ)": {"highest_filled": -9.09, "lowest_empty": -1.75}}}}, "precursor_on_the_clean_surfaces": {"H-terminated SiGe": {"cell": "1.22 nm², 80 atoms before the gas, 2×2 k-points and 510 eV", "doubts": ["Some of these results are doubtful; see the notes after them."], "whole_molecule": {"held_by": "no bond or hydrogen bond, going by distances", "shortest_distances_Å": {"its H to the face's Ge": 3.06}, "binding_energy_eV": {"r²SCAN+rVV10": -0.84, "rev-vdW-DF2": -0.78, "optB88-vdW": -1.1, "HSE06-D3(BJ)": -1.03, "ωB97M-V": -1.01, "spread": "0.32 eV (38%)"}, "vibrations": "calculated", "desorption": {"log10_prefactor_per_second_at_250_C": 19.4, "log10_rate_constant_per_second": {"r²SCAN+rVV10": [10.5, 12.2, "at once"], "rev-vdW-DF2": [11.2, 12.8, "at once"], "optB88-vdW": [7.4, 9.7, 11.3], "HSE06-D3(BJ)": [8.3, 10.4, 11.9], "ωB97M-V": [8.5, 10.6, 12.0], "spread": [3.8, 3.1, null]}}}, "fastest_reaction_by_r²SCAN+rVV10_at_250_C": {"equation": "Ge–H* + Hf(NEtMe)₄ → Ge–Hf(NEtMe)₃* + HNEtMe", "doubts": ["Some of these results are doubtful; see the notes after them."], "sort": "exchange of its NEtMe with the face's Ge–H", "lengths_at_its_top_Å": {"Ge–H, parting": 1.77, "H–N, forming": 1.43, "Hf–Ge, forming": 4.33}, "barrier_eV": {"r²SCAN+rVV10": 0.32, "rev-vdW-DF2": 0.27, "optB88-vdW": 0.3, "HSE06-D3(BJ)": 0.34, "ωB97M-V": 0.57, "spread": "0.30 eV (94%)"}, "top_eV": {"r²SCAN+rVV10": -0.52, "rev-vdW-DF2": -0.51, "optB88-vdW": -0.79, "HSE06-D3(BJ)": -0.68, "ωB97M-V": -0.44, "spread": "0.35 eV (67%)"}, "reaction_energy_with_the_by_product_in_the_gas_eV": {"r²SCAN+rVV10": -0.42, "rev-vdW-DF2": -0.45, "optB88-vdW": -0.62, "HSE06-D3(BJ)": -0.73, "ωB97M-V": -0.5, "spread": "0.31 eV (74%)"}, "desorption_barrier_of_the_by_product_eV": {"r²SCAN+rVV10": 0.62, "rev-vdW-DF2": 0.52, "optB88-vdW": 0.67, "HSE06-D3(BJ)": 0.58, "ωB97M-V": 0.72, "spread": "0.20 eV (32%)"}, "vibrations": "calculated", "log10_prefactor_per_second_at_250_C": 13.0, "notes_on_the_results": {"doubts": ["On its path the molecule comes near its periodic image, so the values include that contact."]}}, "log10_rate_of_the_fastest_reaction_per_site_per_second": {"r²SCAN+rVV10": [2.7, 1.7, 1.0], "rev-vdW-DF2": [2.6, 1.6, 0.9], "optB88-vdW": [4.1, 3.9, 3.2], "HSE06-D3(BJ)": [4.0, 3.2, 2.4], "ωB97M-V": [1.8, 1.0, 0.4], "spread": [2.3, 2.9, 2.8]}, "other_reactions": [{"equation": "Si–H* + Hf(NEtMe)₄ → Si–Hf(NEtMe)₃* + HNEtMe", "r²SCAN+rVV10": {"top_eV": -0.27, "reaction_energy_with_the_by_product_in_the_gas_eV": -0.16, "the_same_with_the_product_settled_to_a_lower_form_which_the_rates_do_not_use_eV": -0.28}}, {"equation": "Si–H* + Hf(NEtMe)₄ → Si–NEtMe* + HfH(NEtMe)₃", "doubts": ["Some of these results are doubtful; see the notes after them."], "r²SCAN+rVV10": {"top_eV": 0.05, "reaction_energy_with_the_by_product_in_the_gas_eV": 0.34}, "notes_on_the_results": {"doubts": ["Another proposed path, which might be lower, came to nothing in DFT.", "On its path the molecule comes near its periodic image, so the values include that contact."]}}], "notes_on_the_results": {"doubts": ["The bound molecule comes within 2.4 Å of its periodic image, so its energy includes that contact."]}}, "SiO₂": {"cell": "1.45 nm², 101 atoms before the gas, 1×1 k-points and 540 eV", "whole_molecule": {"held_by": "1 bond between its N and the face's Si, 1 bond between its Hf and the face's O and 1 hydrogen bond between its N and the face's H", "shortest_distances_Å": {"its N to the face's Si": 1.88, "its Hf to the face's O": 2.26, "its N to the face's H": 1.71}, "its_most_stretched_bond": "Hf–N, by 10%", "bader_charge_of_the_bound_molecule_e": 0.15, "binding_energy_eV": {"r²SCAN+rVV10": -1.71, "rev-vdW-DF2": -1.52, "optB88-vdW": -1.96, "HSE06-D3(BJ)": -1.72, "ωB97M-V": -1.78, "spread": "0.44 eV (26%)"}, "vibrations": "calculated", "desorption": {"log10_prefactor_per_second_at_250_C": 22.7, "log10_rate_constant_per_second": {"r²SCAN+rVV10": [4.2, 7.7, 10.1], "rev-vdW-DF2": [6.4, 9.5, 11.6], "optB88-vdW": [1.2, 5.3, 8.1], "HSE06-D3(BJ)": [4.0, 7.6, 10.0], "ωB97M-V": [3.2, 7.0, 9.5], "spread": [5.2, 4.2, 3.5]}}}, "fastest_reaction_by_r²SCAN+rVV10_at_250_C": {"equation": "O–H* + Hf(NEtMe)₄ → O–Hf(NEtMe)₃* + HNEtMe, with further changes of bonds", "doubts": ["Some of these results are doubtful; see the notes after them."], "sort": "exchange of its NEtMe with the face's O–H", "reaction_energy_with_the_by_product_in_the_gas_eV": {"r²SCAN+rVV10": -2.05, "rev-vdW-DF2": -2.0, "optB88-vdW": -2.23, "HSE06-D3(BJ)": -2.17, "ωB97M-V": -2.01, "spread": "0.23 eV (11%)"}, "desorption_barrier_of_the_by_product_eV": {"r²SCAN+rVV10": 1.4, "rev-vdW-DF2": 1.27, "optB88-vdW": 1.49, "HSE06-D3(BJ)": 1.35, "ωB97M-V": 1.51, "spread": "0.24 eV (17%)"}, "vibrations": "calculated", "notes_on_the_results": {"doubts": ["No barrier was found on the path to its product, so its rate is an upper limit.", "Bonds other than its own changed too, and the energies include that."]}}, "log10_rate_of_the_fastest_reaction_per_site_per_second": {"r²SCAN+rVV10": [4.1, 4.1, 4.0], "rev-vdW-DF2": [4.1, 4.1, 4.0], "optB88-vdW": [4.1, 4.1, 4.0], "HSE06-D3(BJ)": [4.1, 4.1, 4.0], "ωB97M-V": [4.1, 4.1, 4.0], "spread": [0.0, 0.0, 0.0]}}}, "comparison": {"about": "These are calculated steps on ideal slabs, and no forecast of whether or where a film grows, even where the methods agree. A rule that we built on such steps called 22 of 50 published cases of selective deposition rightly (44%), where always saying “no selectivity” gets 25. What follows comes from the same states as the rates above. The precursor's uptake is how often an empty site gains it for at least a second. Where the bound molecule stays that long, every collision is assumed to count, less any that a calculated saddle before that state turns back. Otherwise it's the collisions times the chance of its likeliest reaction that leaves its central atom there. It has a range where a product can fall back or carry that atom off, or where the whole molecule, if it ignored its neighbours, would fill most sites but leaves within a second, as the further step that uses that state up takes a second or no time. Where r²SCAN+rVV10 has a by-product leave within that second, its calculated exit is the further step, and gives no range.", "log10_of_the_precursor's_uptake_on_H-terminated SiGe_over_that_on_SiO₂": {"r²SCAN+rVV10": [-1.4, -2.4, -3.0], "rev-vdW-DF2": [-1.5, -2.5, -3.1], "optB88-vdW": [0.0, -0.2, -0.8], "HSE06-D3(BJ)": [-0.1, -0.8, -1.7], "ωB97M-V": [-2.3, -3.1, -3.6], "spread": [2.3, 2.9, 2.8]}, "at_250_C": "By r²SCAN+rVV10, on H-terminated SiGe the precursor is taken up by reacting (Ge–H* + Hf(NEtMe)₄ → Ge–Hf(NEtMe)₃* + HNEtMe), at about 10^2 s⁻¹. On H-terminated SiGe every H is taken to stay, but some may leave as H₂ at this temperature, and the uptake at the freed atoms, which is left out, could be far faster and so overturn any lead of the other face's. On SiO₂ the precursor is taken up by reacting (O–H* + Hf(NEtMe)₄ → O–Hf(NEtMe)₃* + HNEtMe, with further changes of bonds), at about 10^4 s⁻¹. On SiO₂ DFT didn't search for a barrier on the way to that path's start, so the rate may be too high. Its calculated uptake is at least tenfold faster on SiO₂ by r²SCAN+rVV10, rev-vdW-DF2 and ωB97M-V, but within tenfold on the two by optB88-vdW and HSE06-D3(BJ). It's over 1 s⁻¹ on both by all 5 methods."}, "run_times": {"about": "Measured hours of all the calculations that this pair draws on, most of which other records share. A card is a GPU.", "programs": ["dft", "dft", "PET-MAD-S 1.6.0", "dft-python", "simple-dftd3 1.7"], "r²SCAN+rVV10": {"core_hours": 547.03}, "rev-vdW-DF2": {"core_hours": 14.06}, "optB88-vdW": {"core_hours": 14.12}, "HSE06-D3(BJ)": {"core_hours": 77.45, "card_hours": 0.02}, "ωB97M-V": {"core_hours": 383.09, "card_hours": 0.04}, "searches, and other runs": {"core_hours": 308.72, "card_hours": 0.23}}}